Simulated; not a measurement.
{"what": "Modifying a surface, as before an etch: added HF, on bare 4H-SiC(11-20)", "coverage": "16 HF molecules in the cell, which is 14.9 per nm², or 8 for each (1×1) cell of the unreconstructed face", "series": "The coverage changes, through 1, 4, 8, 12 and 16 in the cell.", "method": "Plane-wave PAW DFT in our DFT code, with a smooth cutoff centred on 570 eV, a Γ-centred 3×3 mesh, a dipole correction, and Gaussian smearing of 0.02 eV, extrapolated to zero. Slabs and gases were relaxed in r²SCAN+rVV10. RPBE, rev-vdW-DF2 and HSE06 are single points on the r²SCAN+rVV10 structures and lattice, and of those only rev-vdW-DF2 has dispersion. The cell keeps the untreated lattice, so a modified layer can be strained. Energies have no zero-point, thermal or spin–orbit terms, and none is a barrier. Each slab's energy had a search for lower electronic states, spin-polarised ones included (a lighter one in HSE06). Each gas is the lowest of a few shapes, in each functional's own lowest spin, which needn't be the measured ground state.", "starting_surface": "C₅₆Si₅₆, over 107.2 Å². The slab was cut from the bulk crystal, with 7 atomic layers and a bare, relaxed back. The lowest 3 are held. The best arrangements from annealing with the learned potential PET-MAD-S were at most 0.01 eV lower in DFT.", "search": "Basin hopping with short anneals, on the learned potentials PET-MAD-XS and PET-MAD-S (1.6), which have no spin, tried 13,776 structures, with the added atoms on the surface, in its bonds and beneath it. From the lowest, 400 more were tried on another learned potential. The lowest structures at a neighbouring coverage (after a further search) and with other added elements were also tried here, first on a learned potential. The surface's own atoms could move, but none was added or lost. A structure didn't count if a molecule had come off (but for a hydride that hydrogen bonds hold), if two like added atoms had bonded, if one lay among the held atoms, or if it stood over 6 Å above the starting top. DFT calculated 20 of them and relaxed 10, with PET-MAD-S choosing the optimiser's steps. The lowest in this cell needn't be the real surface's form, nor one that it can reach.", "known_errors": "This kind's check against measurements passed for structures, and missed for energies and levels. In r²SCAN+rVV10, 25 bond lengths of adatoms on metals, Si and Ge were off by a mean 1.3% (0.03 Å), and the commonest site was right in all 30 layers, though for I on Ni(100) the lowest structure was a rebuilt one, and not the measured overlayer. It overbound H, O, Cl and I on metals by a mean 12% of the bond to the free atom (0.41 eV in 14 cases, against a mark of 8%), and by 28% in the four with a halogen. On those 14, rev-vdW-DF2 erred by 12% and RPBE by 5%. They take the lowest calculated coverage, which can be below the measured one. In r²SCAN+rVV10, eight changes of a work function, ionisation energy or electron affinity were off by a mean 38% (0.51 eV, against a mark of 25%), and 11 of 12 measured signs were right. The largest error was 87% (2.6 eV), for O on diamond, where the search found a rebuilt layer that the real surface needn't have. No binding energy was checked on a semiconductor. Against nine measured enthalpies of reactions among main-group gases, the bare electronic energies were off by a mean 2% (0.16 eV) in r²SCAN+rVV10, 8% in RPBE, 5% in rev-vdW-DF2 and 2% in HSE06. Against four of tungsten's fluorides, which also lack spin–orbit coupling, r²SCAN+rVV10 overbound by a mean 7% (0.9 eV). Removal energies haven't been checked against measurements, and aren't etch rates. They can jump by several eV between coverages, with how well the hole heals. Of about 1,600 whose remaining atoms another calculation also reached, a fifth were over 10% lower with the rest in its lowest known form. RPBE's removal energies can be far below the others'. In one test each on Si, TiN and HfO₂, relaxing the slabs in RPBE at its own volume raised them by 1, 5 and 19% (up to 0.65 eV), which closed under a fifth of that difference. A second search, twice as hard and from another seed, ended over 0.05 eV a cell above or below the first in 3 of 78 plain overlayers, and in 33 of 76 rebuilt layers. Those 33 differed by a median 3% of the mean reaction energy (0.04 eV), and four by over 10%. On the same structures and one k-point, VASP differed from our DFT code by a mean 0.7% in both 173 reaction energies (0.01 eV) and 100 removal energies (0.03 eV). Lower structures can still have been missed. A rebuilt layer's shift of levels depends on the structure that its search ended in, which all the methods share. In 76 such layers a second search moved it by a mean 22% (0.24 eV) in r²SCAN+rVV10, and by up to 2 eV, with a change of sign. It moved 78 plain overlayers' shifts by a mean 4%, and seven of those by 0.05 to 0.5 eV.", "lowest_structure_in_r²SCAN+rVV10": "Back bonds broken in the cell: 14. Added atoms that lie beneath a neighbour: 1. Atoms other than H, N, O, S and halogens that lie over 1.2 Å from the starting places that they best match: 2 C (up to 4.5 Å; 2 lifted by over 1.5 Å, and at most 3.2) and 4 Si (up to 5.2 Å; 4 lifted by over 1.5 Å, and at most 4.6). Still whole: 0 of the 16 HF. New bonds among the surface's own atoms: 6 C–Si.", "reaction_energies_eV (negative is downhill)": [{"reaction": "HF(g) → HF(surface, split or whole)", "mean_from_the_starting_surface": {"r²SCAN+rVV10": -2.8, "RPBE": -2.29, "rev-vdW-DF2": -2.57, "HSE06": -2.58}, "methods_on_its_sign": "they agree", "mean_from_12_to_16_in_the_cell": {"r²SCAN+rVV10": -1.67, "RPBE": -1.38, "rev-vdW-DF2": -1.52, "HSE06": -1.49}}], "taking_off_an_atom": {"about": "The energy to take one atom of the surface into the gas, alone or with ligands from within 5 Å. PET-MAD-S ranked up to 12 unlike atoms that have enough within that reach, mostly with only their own and the nearest others, and DFT relaxed what the easiest of those left behind. That had no further search, so each value is an upper bound on its reaction's energy in this cell. A lone atom was taken from a modified site. Bonds and moves are net changes, since a like atom can drop into the hole. Only these products were tried.", "from_this_surface": [{"leaves_as": "SiF₃(g)", "its_unpaired_electrons_in_r²SCAN+rVV10": 1, "energy_eV": {"r²SCAN+rVV10": 4.35, "RPBE": 3.76, "rev-vdW-DF2": 4.32, "HSE06": 4.21}, "methods_on_the_sign": "they agree", "bonds_cut": {"C–Si": 1}, "its_ligands": "It had 3 of its 3 ligands already.", "atoms_tried": 2, "largest_move_of_the_rest_Å": 0.7}, {"leaves_as": "SiF₄(g)", "its_unpaired_electrons_in_r²SCAN+rVV10": 0, "energy_eV": {"r²SCAN+rVV10": 3.2, "RPBE": 2.52, "rev-vdW-DF2": 2.95, "HSE06": 2.93}, "methods_on_the_sign": "they agree", "bonds_cut": {"C–Si": 1, "Si–F": 1}, "its_ligands": "It had 3 of its 4 ligands, and took 1 from other atoms.", "atoms_tried": 2, "largest_move_of_the_rest_Å": 3.02}, {"leaves_as": "CF₄(g)", "its_unpaired_electrons_in_r²SCAN+rVV10": 0, "energy_eV": {"r²SCAN+rVV10": 11.28, "RPBE": 9.96, "rev-vdW-DF2": 10.45, "HSE06": 10.67}, "methods_on_the_sign": "they agree", "bonds_cut": {"C–Si": 2, "C–H": 2, "Si–F": 4}, "net_bonds_gained_by_the_rest": {"Si–Si": 1, "Si–H": 2}, "its_ligands": "It had none of its 4 ligands, and took 4 from other atoms.", "atoms_tried": 4, "largest_move_of_the_rest_Å": 2.35}], "from_the_starting_surface": [{"leaves_as": "Si(g)", "its_unpaired_electrons_in_r²SCAN+rVV10": 2, "energy_eV": {"r²SCAN+rVV10": 7.31, "RPBE": 6.17, "rev-vdW-DF2": 6.78, "HSE06": 7.17}, "methods_on_the_sign": "they agree", "bonds_cut": {"C–Si": 3}, "net_bonds_gained_by_the_rest": {"C–C": 2, "C–Si": -2}, "atoms_tried": 3, "largest_move_of_the_rest_Å": 2.42, "with_the_rest_in_its_lowest_known_form": {"about": "Another calculation reached a lower structure of the remaining atoms, by taking SiS off the surface with added S (1 in the cell). Getting there from this one may take several hops, which weren't calculated.", "energy_eV": {"r²SCAN+rVV10": 7.08, "RPBE": 5.91, "rev-vdW-DF2": 6.54, "HSE06": 6.98}}}]}, "the_modified_layer": {"about": "All in r²SCAN+rVV10, as means over each group. For the surface's own atoms, two numbers are the values before and after the modification. Bonds are judged by distance. A back bond joins two of the starting surface's atoms, other than H and terminal groups, and counts as broken once it's 25% longer or another atom has gone into it. ICOHP (more negative for a stronger covalent bond, and not a bond energy) and the bond order ICOBI come from our DFT code's own, still provisional projection, and compare only between bonds of the same elements. Bader's charges are left out where their basins are in doubt. Löwdin's depend on the projection, and show only trends.", "added_atoms": [{"atoms": "15 F, bonded to 1 Si", "height_over_those_Å": 0.71, "Bader_charge_e": -0.87, "Löwdin_charge_e": -0.48, "F–Si": {"length_Å": 1.597, "range_Å": [1.57, 1.62], "ICOHP_eV": -8.67, "ICOBI": 0.66}}, {"atoms": "1 F, bonded to 1 Si, with at least one of those over 0.6 Å above it", "height_over_those_Å": -0.61, "Bader_charge_e": -0.86, "Löwdin_charge_e": -0.48, "F–Si": {"length_Å": 1.577, "ICOHP_eV": -8.92, "ICOBI": 0.68}}, {"atoms": "16 H, bonded to 1 C", "height_over_those_Å": 0.53, "Bader_charge_e": 0.07, "Löwdin_charge_e": 0.23, "H–C": {"length_Å": 1.092, "ICOHP_eV": -8.43, "ICOBI": 0.89}}], "lowest_and_highest_added_atom_over_the_starting_top_Å": [-0.76, 5.76], "mean_distance_to_the_nearest_like_added_atom_Å": {"H": 1.88, "F": 2.72}, "the_surface's_atoms": [{"atoms": "8 C, bonded to 1 H of the added atoms", "rise_Å": -0.03, "Bader_charge_e": [-2.82, -2.24], "change_of_Löwdin_charge_e": 0.04, "back_bonds_an_atom": {"before": 3.5, "kept": 2.8, "broken": 0.8, "new": {"Si": 0.2}}, "kept_back_bonds": {"to": "Si", "length_Å": [1.849, 1.863], "ICOHP_eV": [-7.71, -7.41], "ICOBI": [0.901, 0.838]}}, {"atoms": "2 C, bonded to 2 H of the added atoms", "rise_Å": 0.12, "Bader_charge_e": [-2.74, -1.55], "change_of_Löwdin_charge_e": 0.13, "back_bonds_an_atom": {"before": 3.0, "kept": 2.0, "broken": 1.0}, "kept_back_bonds": {"to": "Si", "length_Å": [1.807, 1.854], "ICOHP_eV": [-8.28, -7.63], "ICOBI": [0.957, 0.868]}}, {"atoms": "2 lifted C, bonded to 2 H of the added atoms", "rise_Å": 3.18, "Bader_charge_e": [-2.78, -1.56], "change_of_Löwdin_charge_e": 0.07, "back_bonds_an_atom": {"before": 3.0, "kept": 0.0, "broken": 3.0, "new": {"Si": 2.0}}}, {"atoms": "6 Si, bonded to 1 F of the added atoms", "rise_Å": 0.1, "Bader_charge_e": [2.79, 3.05], "change_of_Löwdin_charge_e": 0.26, "back_bonds_an_atom": {"before": 3.3, "kept": 3.0, "broken": 0.3}, "kept_back_bonds": {"to": "C", "length_Å": [1.827, 1.858], "ICOHP_eV": [-8.01, -7.45], "ICOBI": [0.953, 0.836]}}, {"atoms": "2 lifted Si, bonded to 2 F of the added atoms", "rise_Å": 1.84, "Bader_charge_e": [2.74, 3.16], "change_of_Löwdin_charge_e": 0.56, "back_bonds_an_atom": {"before": 3.0, "kept": 0.0, "broken": 3.0, "new": {"C": 2.0}}}, {"atoms": "2 lifted Si, bonded to 3 F of the added atoms", "rise_Å": 4.59, "Bader_charge_e": [2.76, 3.28], "change_of_Löwdin_charge_e": 0.75, "back_bonds_an_atom": {"before": 3.0, "kept": 0.0, "broken": 3.0, "new": {"C": 1.0}}}], "broken_back_bonds_in_the_cell": 14}, "levels_eV": {"about": "The edges are the highest filled and lowest empty levels on the mesh, from the vacuum over the top face. The whole slab's are often states of its untreated back, so the upper half's take only levels with a third or more of their weight above about the starting slab's middle, and can jump by 1 eV or more as a level crosses that share. They are a thin slab's, which may be surface states, and aren't the bulk's ionisation energy or electron affinity.", "edges": {"r²SCAN+rVV10": {"before": {"whole_slab": [-5.64, -4.63], "upper_half": [-5.64, -4.63]}, "after": {"whole_slab": [-6.24, -4.92], "upper_half": [-6.9, -3.42]}}, "HSE06": {"before": {"whole_slab": [-5.95, -4.39], "upper_half": [-5.95, -4.39]}, "after": {"whole_slab": [-6.72, -4.83], "upper_half": [-7.42, -3.32]}}}, "rise_of_the_vacuum_level_over_the_held_atoms'_potential": {"r²SCAN+rVV10": 0.45, "RPBE": 0.49, "rev-vdW-DF2": 0.42, "HSE06": 0.6}}, "other_structures": {"others_that_r²SCAN+rVV10_relaxed_to_within_0.01_to_0.2_eV_a_cell": 2}, "structure": {"about": "Relaxed in r²SCAN+rVV10, in Cartesian Å, and without its 64 deepest atoms.", "cell": [[10.652, 0.0, 0.0], [0.0, 10.068, 0.0], [0.0, 0.0, 29.0]], "added": ["F 7.86 1.53 17.05", "F 2.57 1.69 16.98", "F 0.87 0.10 15.96", "F 6.23 10.00 15.95", "F 6.41 2.32 15.13", "F 1.14 2.42 15.01", "H 3.71 9.79 14.95", "H 9.11 9.82 14.91", "H 9.22 1.40 14.33", "H 3.95 1.34 14.32", "F 7.78 8.50 12.85", "F 2.46 8.49 12.84", "F 6.28 0.45 12.81", "F 0.96 0.44 12.81", "F 2.82 2.98 12.60", "F 8.15 2.98 12.60", "F 9.88 5.49 12.57", "F 4.56 5.49 12.57", "H 2.21 4.98 12.16", "H 7.54 4.98 12.16", "H 0.46 2.75 12.12", "H 5.79 2.75 12.12", "H 1.79 6.56 11.58", "H 7.12 6.56 11.58", "H 9.68 0.18 11.51", "H 4.36 0.18 11.51", "F 10.49 8.05 11.01", "F 5.16 8.05 11.01", "H 7.52 7.89 10.56", "H 2.19 7.89 10.55", "H 0.47 0.22 10.53", "H 5.80 0.22 10.53"], "others": ["Si 7.25 1.10 15.67", "Si 1.94 1.21 15.62", "C 8.53 0.57 14.47", "C 3.20 0.56 14.47", "Si 7.83 0.02 12.86", "Si 2.51 0.02 12.85", "C 8.69 0.61 11.34", "C 3.37 0.61 11.34", "C 1.75 5.50 11.32", "C 7.07 5.50 11.32", "Si 10.64 4.97 11.26", "Si 5.32 4.97 11.26", "Si 8.86 2.46 11.24", "Si 3.54 2.46 11.24", "C 10.59 3.11 11.22", "C 5.26 3.10 11.22", "Si 2.66 5.02 9.76", "Si 7.99 5.02 9.76", "C 9.77 5.64 9.74", "C 4.44 5.64 9.74", "C 2.65 3.13 9.74", "C 7.98 3.13 9.74", "Si 0.88 2.50 9.71", "Si 6.21 2.50 9.71", "Si 8.00 10.06 9.70", "Si 2.67 10.06 9.70", "Si 9.75 7.51 9.68", "Si 4.42 7.51 9.68", "C 8.04 8.20 9.65", "C 2.71 8.20 9.65", "C 0.93 0.63 9.63", "C 6.26 0.63 9.63", "C 1.78 5.64 8.20", "C 7.11 5.64 8.20", "Si 8.88 2.51 8.19", "Si 0.01 5.02 8.19", "Si 3.55 2.51 8.19", "Si 5.33 5.02 8.19", "C 0.01 8.16 8.18", "C 5.33 8.16 8.18", "C 8.89 0.62 8.18", "C 3.57 0.62 8.18", "C 10.65 3.14 8.18", "C 5.33 3.14 8.18", "Si 7.10 7.53 8.17", "Si 1.78 7.53 8.17", "Si 10.65 10.05 8.16", "Si 5.33 10.05 8.16"]}, "run_times": ["r²SCAN+rVV10 relaxation of the starting surface in our DFT code, with other functionals' single points (112 atoms): 855 s on 16 vCPUs (Intel Xeon).", "r²SCAN+rVV10 relaxations of a gas in our DFT code, with other functionals' single points, 5 runs (1 to 5 atoms): 69 to 1,851 s each on 8 vCPUs (AMD EPYC).", "relaxations with the treatment undone, on the learned potential PET-MAD-S (1.6): 26 s on 16 vCPUs (Intel Xeon).", "r²SCAN+rVV10 relaxations of the surfaces that products leave behind, in our DFT code, with other functionals' single points, 2 runs (111 to 140 atoms): 4,092 to 5,717 s each on 16 vCPUs (Intel Xeon).", "HSE06 single points in our DFT code, from r²SCAN+rVV10's states, 2 runs (112 to 144 atoms): 55 to 124 s each on one H100.", "basin hopping on the learned potentials PET-MAD-XS and PET-MAD-S (1.6), 3 runs (144 atoms): 4,792 to 8,335 s each on 16 vCPUs (AMD EPYC, Intel Xeon).", "random changes to structures, with no calculation, 2 runs: 9 to 12 s each on 4 vCPUs (AMD EPYC, Intel Xeon).", "relaxations with a learned potential, and not DFT, 7 runs (144 atoms): 1 to 24 s each on one shared H100.", "r²SCAN+rVV10 relaxations of a coverage's candidates in our DFT code, with other functionals' single points (144 atoms): 3,950 s on 16 vCPUs (AMD EPYC)."]}